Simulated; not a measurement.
{"formula": "CsK3Tl2Br6", "space_group": "C2/m", "property": "orbital make-up of the electronic states", "method": {"name": "r²SCAN+rVV10, with Löwdin's projections of the states", "program": "our DFT code", "known_error": "In our tests on 61 crystals, our DFT code and VASP agreed within 0.05 eV on a centre and 1 point on a share nine times in ten, but another choice of orbitals often changes a share by 10 to 60% of itself, and typically moves a centre by 0.1 eV, or by 0.3 for an early metal's d and 0.7 for a metal's p."}, "notes": ["Our DFT code projects the states on free atoms' orbitals, made orthogonal by Löwdin's method, and our own script averages over energy, so counts and shares are approximate.", "A shell's centre is the mean energy of the middle 80% of its filled states, over all its element's atoms, and its marks are the means around their 10% and 90% points. Its count includes its share of the bonds, so a formally empty shell has one too.", "Energies are from the valence-band top, and states are counted down to −17 eV. A shell may have gaps between its marks, so its centre is a mean and needn't be a level. Weight in a distant band can pull a mark far out, and the centre too.", "The shares of the highest filled and the lowest empty state are means over any states that are degenerate with them. Those within 0.3 eV can differ, since a flatter band nearby can outweigh that state.", "The rest of the states lies in shells that aren't named, such as most elements' outer s, or in no orbital, as between the atoms. Most metals' empty p shells aren't projected on, so their neighbours' counts and shares take in part of that weight.", "The empty d shell of Cs isn't projected on, so the other atoms' shares take in part of that weight.", "These states are calculated without spin–orbit coupling, which would split Br 4p, Cs 5p and Tl 6p.", "The remaining notes are on the crystal's structure and ground state.", "Without spin–orbit coupling, the gap in r²SCAN+rVV10 of a halide of Tl or Pb is typically about 10% too narrow.", "With spin–orbit coupling a gap in r²SCAN+rVV10 is usually too narrow, so it needn't be nearer the real one than the gap without."], "values": {"filled_shells": {"Cs 5p": {"electrons_per_atom": 6.0, "centre_eV": -6.82, "lower_mark_eV": -6.9, "upper_mark_eV": -6.5}, "K 3p": {"electrons_per_atom": 6.0, "centre_eV": -12.1, "lower_mark_eV": -12.3, "upper_mark_eV": -11.9}, "Tl 6s": {"electrons_per_atom": 2.0, "centre_eV": -3.32, "lower_mark_eV": -4.1, "upper_mark_eV": -0.2}, "Tl 6p": {"electrons_per_atom": 0.8, "centre_eV": null, "lower_mark_eV": null, "upper_mark_eV": -1.2}, "Br 4p": {"electrons_per_atom": 5.6, "centre_eV": -1.17, "lower_mark_eV": -1.9, "upper_mark_eV": -0.6}}, "shares_within_0.3_eV_of_the_valence_band_top_percent": {"Br 4p": 74, "Tl 6s": 24, "the rest": 2}, "shares_within_0.3_eV_of_the_conduction_band_bottom_percent": {"Tl 6p": 68, "Br 4p": 8, "the rest": 23}, "shares_of_the_highest_filled_state_percent": {"Br 4p": 76, "Tl 6s": 22, "the rest": 1}, "shares_of_the_lowest_empty_state_percent": {"Tl 6p": 59, "Br 4p": 2, "the rest": 39}}, "structure": {"cell": {"a": 20.681, "b": 4.686, "c": 9.525, "beta": 104.53}, "sites": [["Cs", "2a", 0, 0, 0], ["K", "2c", 0, 0, 0.5], ["K", "4i", 0.3342, 0, 0.171], ["Tl", "4i", 0.3315, 0, 0.6655], ["Br", "4i", 0.1665, 0, 0.5836], ["Br", "4i", 0.1743, 0, 0.0819], ["Br", "4i", 0.4987, 0, 0.2712]], "relaxed_in": "r²SCAN+rVV10", "starting_structure": "a calculated one from the Alexandria database"}, "ground_state": {"method": "r²SCAN+rVV10", "program": "our DFT code", "energy_above_hull_meV_per_atom": 28, "magnetic_order": "none"}, "notes_on_the_results": {"notes": ["Part of Tl 6p lies far down, among the s bands, which pull its lower mark down to −13.5 eV, and can pull its centre too, which comes out at −3.20 eV, so neither is given as a value.", "The highest energy at which Cs 5p holds most of the states is −6.71 eV, and the next band begins 2.50 eV above that. The highest energy at which K 3p holds most of the states is −11.86 eV, and the next band begins 2.05 eV above that."]}, "run_times": {"this_property": ["Our DFT code, r²SCAN+rVV10 single point with density of states (12 atoms, 108 k-points, 864-point k-mesh for the density of states): 1.7 min on 16 vCPUs (Intel Xeon)."]}}